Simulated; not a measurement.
{"formula": "Ca2Fe2O5", "space_group": "Fmmm", "property": "magnetic ordering temperature, exchange couplings and magnons", "method": {"name": "r²SCAN linear response, with a classical Monte Carlo", "program": "The DFT code and UppASD 6.0.2"}, "notes": ["The spins are turned slightly, with all the electrons free to relax, and the energy is mapped on E = −Σ J e·e over pairs of unit vectors, so a positive J favours parallel spins.", "The magnons are from linear spin-wave theory without anisotropy.", "The response leaves out the U with which the crystal was relaxed.", "The Curie–Weiss temperature is much rougher than an ordering temperature, and can have the wrong sign where couplings compete.", "A coupling's neighbours are the number of such pairs that an atom of its first site has, on average.", "With the same couplings, quantum spins S would have mean-field and Curie–Weiss temperatures (S + 1)/S times as large as these classical ones.", "An element's sites are numbered as they come in the structure.", "The remaining notes are on the crystal's structure and ground state.", "In our tests on oxides, the gap in r²SCAN with a U missed measured ones by 0.5 eV on average, and was about as often too wide as too narrow.", "r²SCAN+U can choose the wrong magnetic order, or give one to a crystal that really has none."], "values": {"neel_temperature_K": 600, "mean_field_temperature_K": 895, "curie_weiss_temperature_K": -790, "model_keeps_the_order": true, "magnon_bandwidth_meV": 121, "fastest_magnon_speed_km_per_s": 32, "slowest_magnon_speed_km_per_s": 23, "mean_spins_with_what_they_induce_μB": {"Fe1": 4.68, "Fe2": 4.82}, "chief_couplings": [{"pair": "Fe2–Fe2", "distance_Å": 2.83, "neighbours": 1, "spins": "opposed", "J_meV": -48.9}, {"pair": "Fe2–Fe2", "distance_Å": 4.1, "neighbours": 2, "spins": "opposed", "J_meV": 0.5}, {"pair": "Fe1–Fe2", "distance_Å": 3.71, "neighbours": 2, "spins": "opposed", "J_meV": -49.0}, {"pair": "Fe1–Fe1", "distance_Å": 3.88, "neighbours": 2, "spins": "opposed", "J_meV": -42.7}, {"pair": "Fe1–Fe1", "distance_Å": 3.96, "neighbours": 2, "spins": "opposed", "J_meV": -41.7}]}, "measured": ["Measured on Ca2Fe2O5 (Pnma): Curie-Weiss temperature -615 K.", "Measured on Ca2Fe2O5 (brownmillerite, Pnma): Néel temperature 725 K (powder).", "Measured on Ca2Fe2O5 (orthorhombic, Pnma): Néel temperature 720 K."], "structure": {"cell": {"a": 7.761, "b": 7.92, "c": 14.671}, "sites": [["Ca", "16m", 0, 0.2218, 0.1441], ["Fe", "8d", 0.25, 0, 0.25], ["Fe", "8g", 0.3177, 0, 0], ["O", "8f", 0.25, 0.25, 0.25], ["O", "8h", 0, 0.3305, 0], ["O", "8i", 0, 0, 0.2704], ["O", "16n", 0.2011, 0, 0.1093]], "relaxed_in": "r²SCAN+U (U = 2.5 eV on Fe)", "starting_structure": "a calculated one from the Alexandria database"}, "ground_state": {"method": "r²SCAN+U", "program": "dft", "energy_above_hull_meV_per_atom": 18, "magnetic_order": "antiferromagnetic"}, "notes_on_the_results": {"notes": ["In this calculation it is an insulator. The moment on O4 (0.16 μB) counts as induced, and not as a spin. Induced moments are by Hirshfeld's partitioning.", "All of one atom's couplings add up to: Fe1 +276, Fe2 +148 meV. In such a sum each counts as positive where it favours this order. The model fades them out between 7 and 14 Å, and each sum is of the faded ones, though the chief couplings are given whole. In the model, parallel spins lie 209 meV per spin above this order, with the structure held.", "In the model this order is stable against every small turn, so no spiral, canting or other order lies lower.", "The response is on a k-mesh of 50 points, with a smearing of 0.05 eV.", "For Cr, Mn, Fe and Ni, r²SCAN's couplings are usually too strong (judging by Alaei et al., arXiv:2504.15764). Classical spins order too low, which partly hides that in the temperature.", "The remaining notes are on the crystal's structure and ground state.", "The crystal lies 18 meV per atom above another structure of this formula, a measured one (COD 7229416) in space group Pnma."]}, "run_times": {"this_property": ["r²SCAN single point (36 atoms, 32 k-points, spin-polarised, light settings): 7 s on 16 vCPUs (AMD EPYC).", "r²SCAN single point with exchange couplings (36 atoms, 50 k-points, spin-polarised): 6.8 min on 16 vCPUs (Intel Xeon).", "UppASD, classical Heisenberg Monte Carlo temperature scan with the model's ground state and spin waves (8 spins and 824 couplings per cell, supercells of some thousands of spins): 2.3 min on 2 vCPUs (AMD EPYC).", "Together these used 1.9 vCPU-hours."]}}